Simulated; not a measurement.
{"property": "capture of carriers at a defect's level", "host": "wurtzite AlN", "formula": "AlN", "space_group": "P6_3mc", "defect": "As on a site of N", "symbol": "As_N", "level": "(+3/+2)", "series": ["Capture at the levels of As_N in wurtzite AlN", "Capture at the (+3/+2) level of As_N in wurtzite AlN, alone and with a neighbouring defect", "Capture at the (+3/+2) level of defects on a site of N in wurtzite AlN", "Capture at the (+3/+2) level of As on an anion's site, in several hosts"], "method": "Every value is calculated by DFT, and not measured, in our plane-wave PAW DFT code. Each is under its method's name: the screened hybrid HSE06; DD-r²SCAN, which is r²SCAN with a share of 1/ε∞ = 0.236 of unscreened exact exchange; the middle-range hybrid HISS; or plain r²SCAN, whose gap is too narrow. The cell has 160 sites, on r²SCAN's lattice, with one mean-value k-point and smooth cutoffs centred on 480 eV (HSE06 and HISS) and 510 eV (DD-r²SCAN and r²SCAN). Each charge's start came from a search of many sites, shapes and spins in r²SCAN and HSE06, on an earlier build. HSE06 relaxed those starts. To find two states that a downhill path joins, one charge's structure is then given the other charge and relaxed. Each method relaxed both states at those spins, and followed each along the line through the minima, with closed shells kept unpolarised. Lower electronic states were searched for at both minima's structures, and not at the other points. The points take a looser SCF tolerance than the default, which moved a test's energy by under 0.2 meV. Where the carrier leaves its orbital on the defect, the difference of the two curves is extended as a straight line. Levels have Kumagai and Oba's correction (Phys. Rev. B 89, 195205), and count from that method's own band edges. The ions beyond the cell are added, as a second vibration that a point charge displaces, to the relaxation energies, Huang–Rhys factors, light, barriers and cross-sections. Cross-sections follow Alkauskas, Yan and Van de Walle (Phys. Rev. B 90, 075202), on each method's anharmonic curves. All take HSE06's electron–phonon coupling with the bands within 26 meV of the edge, uncorrected for the cell's charge, and a point charge's Sommerfeld factor at HSE06's harmonic mean mass. That analysis is by our own code. There is no spin–orbit coupling, dispersion term, vibrational entropy or narrowing of the gap by vibrations.", "lab_check": {"result": "This kind missed most of the marks that were set before it was compared with measurements. Only its levels passed. The figures are HSE06's, mostly for Si, Ge and GaN, and no gate oxide or silicon nitride was checked.", "levels": "Passed in HSE06 and DD-r²SCAN, and missed in the other two. 55 of 57 were found, and missed by 0.13 eV on average (10% of the gap), and by up to 0.67. DD-r²SCAN's missed by 0.13, HISS's by 0.18 and r²SCAN's by 0.28. Differences within a host missed by 0.14 eV, which is 90% of their mean size, though those over 0.2 eV had the right sign in 93% of pairs. The only three in oxides (Ga₂O₃ and ZnO) were all about 0.4 eV too shallow (34 to 71% of their depth). HSE06's gaps of GaN and AlN are 8% too narrow, and the other hybrids' 5 to 16% too wide. Oxides' gaps may be further off.", "relaxation_energies": "Missed. 20 were too large by 0.17 eV on average (53% of the measured mean), as an offset and not a factor, and the other hybrids' were larger still. In GaN about 0.07 eV of that comes from how the measured ones are defined. Changes within a host were good to 28%, and those over 0.1 eV had the right sign in 96% of pairs. Ten phonon energies were 37% too low, largely as they leave out the ions beyond the cell.", "light": "Missed. All 16 energies were too low, by 0.45 eV on average (17%; DD-r²SCAN's missed by 12% and HISS's by 11%) and by up to 1.3 in ZnO, though changes over 0.2 eV within a host all had the right sign. Ten widths in GaN were within 11% on average, but their order was unreliable.", "cross_sections": "Missed badly. 30 of 44 got a value. The 16 that release under three times their relaxation energy were off by a median factor of 10, and by up to 10⁵. The other 14 were off by a median factor of about 6,000, and by up to 10¹⁰ or more, nearly all too low, as were all 7 at attractive centres.", "barriers": "Missed. The cross-sections' own had a value for only 11, which missed by 0.02 eV on average, or as much as their size. Of the 16 classical barriers on the curves, 8 were under 0.1 eV, and the rest were 0.12 to 2.3 eV. So a high barrier or a small cross-section here doesn't show that the real capture is slow."}, "known_error": "A random sample, of 69 levels of 25 defects, was repeated in HSE06 in a cell about twice as large, at one k-point. In gaps over 2 eV the levels moved by 0.3% of the gap on average, the relaxation energies by 1.5% of their mean and the barriers by 5% of theirs. In narrower gaps those were 1.3%, 7% and 27%, the last mostly in a few cases. Cross-sections typically moved under twofold, but at worst by over 10⁵ (in Ge). By the later, fuller set of those repeats, about one in nine distances between the minima, and one in seven Huang–Rhys factors, moved by 10% or more. Searching 26 crossings in all coordinates changed their barriers by about 20% of their mean, and lowered 5 by over 0.1 eV. In a small cell, VASP's HSE06 repeated 172 sums of the two relaxation energies to 0.3% of their mean in the wider gaps, and to 0.5% in the narrower. In one more it ended in another electronic state, and was 55% higher. A barrier that rests on an extended curve is rough. Searching 61 defects again, with three times the random moves, found a lower state at 7 of their 183 stable charges (4%).", "definitions": "Q is the mass-weighted distance along the straight line from the higher charge's minimum (x = 0) to the lower's (x = 1). A charge's relaxation energy is its energy at the other's structure above its own minimum. Its phonon energy is from the cell's curvature along Q about that minimum, and its Huang–Rhys factor counts the phonons in its relaxation. A barrier on the curves is the least classical energy at which the two states meet, with the carrier at its band's edge. Tunnelling or a crossing off the line can make a real activation energy far lower, and a repulsive centre's field adds to it. Marcus's is (released − λ)²/4λ, for the mean relaxation energy λ, where the two are within twofold. A capture is inverted if it releases more than the final charge's relaxation energy. Light's energies are vertical ones, between the level and that band's edge. They're given where they lie in the gap and both charges keep the carrier on the defect, and don't show that it glows. A width is at half height, for a Gaussian. It takes one vibration along the line for all those in the cell, and so is narrower than they would give wherever soft and stiff ones both take part. A cross-section is for direct capture by many phonons alone, into one final structure, and is the coefficient over √(3kT/m), with the density-of-states mass. It leaves out capture through excited or hydrogen-like states, other vibrations, Auger capture and light, so a real one can be far larger. The carrier is taken to be in its band, though many oxides trap holes by themselves. A host's atom between the sites, with an empty site beside it, has sometimes just swung aside by about 1 Å, with its bonds whole. A small v is a vacancy.", "notes_with_values_in_HSE06_unless_they_name_another_method": ["Some of these results are doubtful; see the notes after them."], "band_gap_eV": {"HSE06": 5.59, "DD-r²SCAN": 6.65, "HISS": 6.62, "r²SCAN": 4.91}, "level_above_valence_band_eV": {"HSE06": 0.38, "DD-r²SCAN": 0.76, "HISS": 0.84, "r²SCAN": -0.37}, "distance_between_the_minima_u½Å": {"HSE06": 6.14, "DD-r²SCAN": 6.22, "HISS": 6.33, "r²SCAN": 5.95}, "longest_move_of_an_atom_Å": {"HSE06": 0.66, "DD-r²SCAN": 0.66, "HISS": 0.68, "r²SCAN": 0.63}, "part_of_each_relaxation_energy_from_ions_beyond_the_cell_eV": 0.2, "states": [{"charge": 3, "net_spin_μB": 1, "structure_in_HSE06": "One As lies 0.56 Å from a 4-fold site of N, with 1 N at 1.96 Å and 4 Al at 2.28 to 2.53 Å. Of the host's other atoms, these have drawn together: Al–N from 3.08 to 2.19 Å, Al–Al from 3.07 to 2.55 Å, Al–Al from 3.07 to 2.55 Å and N–Al from 3.08 to 2.01 Å. Of the host's other atoms, these have drawn apart: Al–N from 1.90 to 3.09 Å.", "relaxation_energy_eV": {"HSE06": 1.06, "DD-r²SCAN": 1.12, "HISS": 1.38, "r²SCAN": 0.6}, "phonon_energy_meV": {"HSE06": 41, "DD-r²SCAN": 42, "HISS": 45, "r²SCAN": 37}, "Huang_Rhys_factor": {"HSE06": 23.0, "DD-r²SCAN": 23.0, "HISS": 28.0, "r²SCAN": 13.0}}, {"charge": 2, "net_spin_μB": 2, "structure_in_HSE06": "One As lies on a 4-fold site of N, with 4 Al at 2.31 to 2.49 Å. Of the host's other atoms, these have drawn together: N–Al from 3.08 to 2.15 Å.", "relaxation_energy_eV": {"HSE06": 2.67, "DD-r²SCAN": 2.78, "HISS": 2.87, "r²SCAN": 2.66}, "phonon_energy_meV": {"HSE06": 46, "DD-r²SCAN": 47, "HISS": 48, "r²SCAN": 47}, "Huang_Rhys_factor": {"HSE06": 55.0, "DD-r²SCAN": 57.0, "HISS": 58.0, "r²SCAN": 55.0}}], "electron_capture": {"reaction": "As_N(+3) + e⁻ → As_N(+2)", "centre": "attractive", "energy_released_eV": {"HSE06": 5.21, "DD-r²SCAN": 5.88, "HISS": 5.78, "r²SCAN": 5.27}, "barrier_on_the_curves_eV": {"HSE06": "over 2.5", "DD-r²SCAN": "over 2.5", "HISS": "over 2.5", "r²SCAN": "over 2.5"}, "emitted_light_eV": {"HSE06": 2.54, "DD-r²SCAN": 3.1, "HISS": 2.9, "r²SCAN": 2.62}, "its_width_at_0_K_eV": {"HSE06": 0.53, "DD-r²SCAN": 0.54, "HISS": 0.55, "r²SCAN": 0.54}, "doubts_on_the_cross_section": "An attractive centre often captures much faster through its hydrogen-like states.", "direct_multiphonon_cross_section_at_300_K_cm²": {"HSE06": "under 1e-24", "DD-r²SCAN": "under 1e-24", "HISS": "under 1e-24", "r²SCAN": "under 1e-24"}, "in_HSE06": {"coupling_eV_per_u½Å": 0.013, "coupling_taken_at": "As_N(+2)", "Sommerfeld_factor_at_300_K": 33.0}}, "hole_capture": {"reaction": "As_N(+2) + h⁺ → As_N(+3)", "centre": "repulsive", "energy_released_eV": {"HSE06": 0.38, "DD-r²SCAN": 0.76, "HISS": 0.84, "r²SCAN": -0.37}, "absorbed_light_that_frees_the_carrier_eV": {"HSE06": 3.05, "DD-r²SCAN": 3.55, "HISS": 3.71, "r²SCAN": 2.29}, "doubts_on_the_cross_section": "A point charge overstates the repulsion of so heavy or weakly screened a carrier.", "direct_multiphonon_cross_section_at_300_K_cm²": {"HSE06": "under 1e-24", "DD-r²SCAN": 1.9e-20, "HISS": 3e-23, "r²SCAN": "under 1e-24"}, "in_HSE06": {"coupling_eV_per_u½Å": 0.032, "coupling_taken_at": "As_N(+3)", "Sommerfeld_factor_at_300_K": 4.3e-06}}, "agreement_between_methods": {"the_level_lies": {"in the gap's lower half": "HSE06, DD-r²SCAN and HISS", "outside the gap": "r²SCAN"}, "the_lower_barrier_on_the_curves_is": {"the hole's": "HSE06, DD-r²SCAN, HISS and r²SCAN"}, "the_electron's_capture_is": {"inverted": "HSE06, DD-r²SCAN, HISS and r²SCAN"}, "the_hole's_capture_is": {"not inverted": "HSE06, DD-r²SCAN, HISS and r²SCAN"}, "range_of_λ_among_the_hybrids_as_percent_of_its_mean": 13}, "atoms_in_HSE06": {"orbital_that_takes_the_carrier": "By Löwdin's projections at x = 0.5 and one k-point, which can make like atoms differ, it has 39% on As1 (mostly p) and 28% on N1 (mostly p), and 3% on the half of the atoms that is furthest from the defect.", "bonds_and_near_distances_that_change_most_Å_from_+3_to_+2": ["Al5–N1 3.092 → 1.920", "N1–As1 1.962 → 3.016", "Al5–N4 2.195 → 2.947", "Al5–Al2 2.950 → 2.624", "Al3–As1 2.511 → 2.311", "Al4–As1 2.531 → 2.371"], "columns": "atom | place at x = 0, in Å from the defect's middle | move to x = 1, in Å | moments at x = 0 and 1, in μB | Bader charges likewise", "nearest_atoms": ["As1 | 0.00 0.00 0.00 | 0.31 -0.20 0.23 | 0.46 0.88 | -0.63 -1.17", "N1 | -1.01 0.60 -1.57 | -0.27 0.16 -0.57 | 0.03 0.10 | -2.02 -2.42", "Al1 | -1.63 0.98 1.25 | 0.09 -0.01 -0.11 | 0.01 0.08 | 2.44 2.43", "Al2 | 0.41 -0.23 -2.42 | -0.10 0.06 0.16 | 0.01 0.06 | 2.48 2.46", "Al3 | 0.31 -2.25 1.07 | -0.01 -0.09 0.04 | 0.06 0.04 | 2.43 2.44", "Al4 | 2.11 0.89 1.09 | 0.05 0.08 0.05 | 0.06 0.08 | 2.43 2.43", "N2 | 1.95 0.76 -2.21 | -0.05 0.01 0.06 | 0.02 0.10 | -2.45 -2.42", "N3 | 0.31 -1.94 2.89 | 0.00 -0.05 0.05 | 0.01 0.04 | -2.46 -2.46", "Al5 | -1.26 0.75 -4.65 | -0.08 0.04 0.59 | 0.00 0.01 | 2.47 2.48", "N4 | -1.22 0.72 -6.84 | -0.02 0.01 -0.16 | 0.00 0.00 | -2.51 -2.48"]}, "curves_in_HSE06": {"columns": "x | Q in u½Å | the cell's energy in eV above its own minimum, of As_N(+3) | of As_N(+2). Brackets mark a point that the curve leaves out, as one charge's electrons are changing their state there or before it, and a dash one that wasn't obtained.", "points": ["-0.41 | -2.52 | 2.678 | 6.576", "-0.33 | -2.04 | 1.459 | 5.165", "-0.24 | -1.47 | 0.625 | 4.057", "-0.18 | -1.13 | 0.330 | 3.570", "0.00 | 0.00 | 0.000 | 2.467", "0.17 | 1.02 | 0.134 | 1.815", "0.33 | 2.05 | 0.393 | 1.311", "0.50 | 3.07 | 0.635 | 0.887", "0.67 | 4.09 | 0.785 | 0.502", "0.83 | 5.11 | 0.810 | 0.167", "1.00 | 6.14 | 0.863 | 0.000", "1.17 | 7.15 | 1.296 | 0.321", "1.22 | 7.48 | 1.621 | 0.625", "1.30 | 8.00 | 2.475 | 1.456", "1.38 | 8.45 | 3.706 | 2.674"]}, "host_crystal": {"primitive_cell_Å": ["3.1071 0.0000 0.0000", "-1.5536 2.6908 0.0000", "0.0000 0.0000 4.9789"], "supercell_matrix": [[-4, 0, 0], [1, -2, 2], [2, 5, 0]], "nearest_image_Å": 12.4, "means_over_directions_in_r²SCAN": {"optical_permittivity": 4.24, "static_permittivity": 8.23, "mean_longitudinal_optical_phonon_meV": 113}, "masses_of_one_band_and_valley_in_HSE06": {"electron": {"density_of_states": 0.3, "harmonic_mean": 0.3}, "hole": {"density_of_states": 1.6, "harmonic_mean": 0.64}}}, "notes_on_the_results": {"notes_with_values_in_HSE06_unless_they_name_another_method": ["In r²SCAN the search's lowest As_N(+3) had a net spin of 3 μB, but that method's values here are at HSE06's spin.", "In the search for starts As_N(+2) had another spin within 0.1 eV, so its spin is undecided.", "At the other charge's structure As_N(+2) has a lower electronic state than the one whose values are given: by 1.84 eV in HSE06 (net spin 0 μB), 2.03 eV in HISS (net spin 0 μB) and 1.65 eV in r²SCAN (net spin 0 μB).", "In HSE06, DD-r²SCAN, HISS and r²SCAN an atom moves by over 0.6 Å, so one straight vibration describes the change only roughly.", "In r²SCAN the level lies outside the gap, so one of the two charges would give up its carrier to a band."]}, "run_times": ["HSE06 relaxation and search for lower electronic states in our DFT code, 3 runs (160 atoms): 20 to 31 s each on one H100.", "HSE06 in our DFT code: both charges' relaxations, the points of both curves, and the searches for lower electronic states (160 atoms): 210 s on one H100.", "HSE06 relaxation of the perfect supercell, and band edges in the primitive cell, in our DFT code (160 atoms): 16 s on one H200.", "HSE06 electron–phonon couplings with the band edges in our DFT code (160 atoms): 108 s on one H100.", "DD-r²SCAN in our DFT code: both charges' relaxations, the points of both curves, and the searches for lower electronic states (160 atoms): 313 s on one H100.", "DD-r²SCAN relaxation of the perfect supercell, and band edges in the primitive cell, in our DFT code (160 atoms): 17 s on one H200.", "HISS in our DFT code: both charges' relaxations, the points of both curves, and the searches for lower electronic states (160 atoms): 254 s on one H100.", "HISS relaxation of the perfect supercell, and band edges in the primitive cell, in our DFT code (160 atoms): 34 s on one H200.", "r²SCAN in our DFT code: both charges' relaxations, the points of both curves, and the searches for lower electronic states (160 atoms): 793 s on 32 vCPUs (AMD EPYC 9755).", "r²SCAN relaxation of the perfect supercell, and band edges in the primitive cell, in our DFT code (160 atoms): 12 s on one H200."]}